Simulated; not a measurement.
{"property": "core-level binding energies and their shifts (XPS)", "surface": "bare β-Si₃N₄(10-10)", "species": "PH3 (phosphine), adsorbed whole. Its P is bonded to 1 Si of the surface.", "structure_from": "r²SCAN+rVV10 in our DFT code relaxed it, after a search with a learned potential. It's the lowest structure found in which the adsorbate stays whole, and its reactions, which may lead lower, weren't searched for. In that functional it lies at -1.32 eV from the clean slab and the free adsorbate.", "series": ["Core levels after adsorption of the hydrides of Si, P, S and Cl on bare β-Si₃N₄(10-10), changing the element"], "slab": "The slab was cut from the bulk crystal, with six planes of Si. Its lowest layers are held at the bulk's places, and their cut bonds are capped with H. Its top was annealed with the learned potential PET-MAD-S 1.6, and r²SCAN+rVV10 then chose among several forms. Here its cell has 36 Si, 48 N, 15 H and P in all, on 1.32 nm², which makes 0.76 of the added species per nm². This is the cleaved face, on which half of the threefold Si atoms have sunk towards a fourth N. It has states in the gap.", "definition": "A binding energy is the energy that takes one electron out of that atom's core shell, with the other electrons relaxed and the nuclei held, as in the main line of an X-ray photoelectron spectrum (XPS). It counts from the clean face's vacuum level, with the substrate's own lines held where they are on the clean face, as spectra are aligned in practice. A measured spectrum counts from the sample's Fermi level, and so lies several eV lower, so it's the distances between the lines here, the substrate's included, that compare with one. A shift is this line less the other, so that a positive one is a higher binding energy. Its initial-state part is the change in the depth of the shell's Kohn–Sham level without a hole, and its final-state part is the rest, which is negative where the hole is better screened. Satellites, multiplets and vibrations are left out.", "method": "Plane-wave PAW DFT in VASP 6.6.1, in r²SCAN, HSE06 and PBEsol, all on that one structure, with a cutoff of 450 eV, real-space projectors, Gaussian smearing of 0.05 eV, the Γ point, and the Coulomb kernel cut off across the vacuum. The PAW files are Si_GW, N_GW, H and P_GW. Each energy is the difference of two self-consistent total energies, with and without the hole (ΔSCF). The hole is spherical and has no spin, and the rest of the core is frozen. The runs have no spin. The electron leaves the slab. Our own classical correction turns the thin slab, with a hole in every cell, into a thick solid with one hole. It treats the hole as a charge in a layered dielectric (after Komsa and Pasquarello, Phys. Rev. Lett. 110, 095505, 2013), whose permittivity is the slab's own answer to a field in r²SCAN. With a hole the bands' fillings are held, with few or no empty bands, so VASP's warnings of too few bands and of their order are expected. The energy is minimised until a step gains under 3 meV, or for at most 16 steps (twice, if those still gain over 30), in PBEsol from the ground state's orbitals, and then in each other functional from the last one's. That aims at the state which grows out of the ground state, though where the hole pulls an empty level down, electrons can drift into it. Charges are Bader's, from critic2, and count the hole's own. They're only a rough guide to a shift, since a hole makes its atom's basin swell, and the border between two atoms of one element moves easily. So a species' gain of Bader electrons overstates what the hole draws from the slab, most of all where its atom is bonded to the surface. A bond here is a distance within about 0.4 Å of the sum of two covalent radii.", "scale": "The calculation gives only differences, so each functional is made to match one measured line of each element, which no shift depends on: P 2p3/2 at 137.04 eV in PH3 gas (our estimate from the 136.87 eV of Perry et al., 1974, on a later calibration); Si 2p3/2 at 107.1 eV in SiH4 gas (our estimate from the 107.3 eV that Ozaki et al., 2016 give for Si 2p, which we take for the doublet's centre); N 1s at 405.52 eV in NH3 gas (as given by Jana and Herbert, 2023).", "known_errors": "Our lab check was on OH, water and small molecules on oxides, half of them on TiO₂. r²SCAN missed 14 measured shifts between two lines of one element in one sample by 0.30 eV on average, or 11% of their mean size (HSE06 by 0.31 eV and PBEsol by 0.29 eV), and by 1.1 at most, and had the right sign in 14 of the 14 of 0.2 eV or more. It missed 4 distances between lines of unlike elements by 0.34 eV on average, or 0.16% (HSE06 by 0.26 eV and PBEsol by 0.53 eV), and by 0.5 at most. That met our own marks. It had no case like this one, with such a species on this sort of substrate, so these values' errors may be larger. On the molecules by which we chose the PAW files, r²SCAN's shifts differed on average from those of all-electron PySCF, whose whole core relaxes, by 0.25 eV for P (7%; 6 molecules; 0.10 eV in the final-state part alone), 0.18 eV for Si (7%; 6 molecules; 0.11 eV in the final-state part alone) and 0.04 eV for N (1%; 8 molecules; 0.02 eV in the final-state part alone). In tests on a few insulators and semiconductors, a line moved by 0.03 eV on average and 0.16 at most with the holes twice as far apart, at the same coverage (21 holes, in PBEsol); by 0.03 eV on average and 0.10 at most with a thicker slab (9 holes, in PBEsol); by 0.01 eV on average and 0.08 at most with a finer k-mesh (15 holes, in PBEsol); by 0.03 eV on average and 0.13 at most with a cutoff of 600 eV and exact projectors (9 holes, in r²SCAN). Between our thin slabs of one compound, the distance of the substrate's own lines from each other varies by up to about 0.4 eV (0.7 in SrTiO₃). No shift of a surface species from a free molecule was checked against measurements, and such a one also has the error of the face's vacuum level. The lines are for this coverage, and include the field of the species in the other cells. In three PBEsol tests outside metals, a quarter of the coverage moved a line by 0.14 to 0.37 eV, or 14 to 27% of the species' change to the vacuum level. A line also depends on its structure: bonds 0.02 Å shorter moved one molecule's Hf 4f by 0.22 eV.", "substrate": {"about": "Its own lines are of a hole on one atom near the clean slab's middle, which is only 2 Å under its outermost atoms, moved by their initial-state shifts to the mean of that element's atoms there.", "binding_energy_eV": {"Si 2p3/2": {"r²SCAN": 107.39, "HSE06": 107.44, "PBEsol": 107.27}, "N 1s": {"r²SCAN": 403.51, "HSE06": 403.59, "PBEsol": 403.66}}, "standard_deviation_of_those_atoms'_levels_in_r²SCAN_eV": {"Si": 0.34, "N": 0.62}, "electronic_permittivity_in_the_slab's_middle_in_r²SCAN": 4.0, "change_of_the_vacuum_level_from_the_clean_face's_in_r²SCAN_eV": -1.36}, "lines": [{"line": "P 2p3/2", "atom": "P1", "which_is": "P in PH3, bonded to 3 H, and to Si of the surface", "atoms_like_it_with_itself": 1, "bond_lengths_ang": {"H": [1.4, 1.4, 1.4], "surface Si": [2.34]}, "height_over_the_clean_face's_outermost_heavy_atom_ang": 2.6, "binding_energy_eV": {"r²SCAN": 138.96, "HSE06": 139.05, "PBEsol": 138.79}, "shifts": [{"from": "free PH3's P bonded to 3 H", "eV": {"r²SCAN": 1.93, "HSE06": 2.01, "PBEsol": 1.75}, "initial-state_part_in_r²SCAN_eV": 3.62, "final-state_part_in_r²SCAN_eV": -1.69}], "in_r²SCAN": {"bader_charge_without_and_with_the_hole_e": [1.36, 0.11], "species'_gain_of_bader_electrons_with_the_hole": 0.28, "correction_for_the_hole's_images_already_included_eV": 2.3}}, {"line": "Si 2p3/2", "atom": "Si2", "which_is": "surface Si bonded to 3 N, and to P of the species", "atoms_like_it_with_itself": 1, "bond_lengths_ang": {"N": [1.66, 1.68, 1.68], "species P": [2.34]}, "height_over_the_clean_face's_outermost_heavy_atom_ang": 0.2, "binding_energy_eV": {"r²SCAN": 108.05, "HSE06": 108.15, "PBEsol": 107.95}, "shifts": [{"from": "the substrate's own line", "eV": {"r²SCAN": 0.66, "HSE06": 0.71, "PBEsol": 0.67}, "initial-state_part_in_r²SCAN_eV": 0.63, "final-state_part_in_r²SCAN_eV": 0.03}], "in_r²SCAN": {"bader_charge_without_and_with_the_hole_e": [3.0, 2.72], "correction_for_the_hole's_images_already_included_eV": 2.0}}], "agreement_of_the_functionals": {"shifts_whose_sign_they_agree_on": 2, "shifts_whose_sign_they_disagree_on": 0, "their_mean_span": "0.15 eV, or 12% of the shifts' mean size"}, "clean_face's_top_atoms'_binding_energies_in_r²SCAN_eV": ["Si bonded to 3 N, 0.1 Å deep: 108.28", "Si bonded to 4 N, 0.7 Å deep: 106.92", "Si bonded to 4 N, 0.6 Å deep: 108.38"], "structure": {"about": "In Å, with z along the outward normal. The atoms with lines are numbered, and the rest of the species and the slab's nearest atoms follow.", "cell_ang": [[11.558, 0.0, 0.0], [-1.572, 11.451, 0.0], [0.0, 0.0, 20.0]], "atoms": ["P1 0.00 0.00 0.00", "Si2 0.23 0.27 -2.32", "H 0.75 0.85 0.83", "H -1.31 0.16 0.47", "H 0.33 -1.28 0.46", "N -0.79 -0.89 -2.93", "N -0.28 1.85 -2.58", "N 1.87 -0.02 -2.58", "Si 0.75 2.96 -3.53", "Si 2.83 1.14 -3.53", "Si -1.80 2.34 -3.13", "Si 2.55 -1.46 -3.13", "Si -0.31 -2.54 -3.29", "Si -2.49 -0.63 -3.29", "N 1.64 1.88 -4.59", "N 1.45 -2.73 -3.07", "N -2.92 1.08 -3.07"]}, "run_times": ["the ground state of a slab in VASP, in PBEsol and then r²SCAN and then HSE06, with its answer to a field (100 atoms): 628 s on 16 vCPUs (Intel Xeon).", "a core hole of a slab in VASP, in PBEsol and then r²SCAN and then HSE06, 2 runs (100 atoms): 357 to 696 s each on 16 vCPUs (AMD EPYC, Intel Xeon)."]}